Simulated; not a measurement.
{"formula": "BaSrPtSi", "space_group": "R3m", "property": "band gap", "method": {"name": "HSE06, without phonons or spin–orbit coupling", "program": "dft", "known_error": "In our tests HSE06 closed several narrow gaps, of up to 0.3 eV, and an optical one of 0.75 eV. A zero can also be false where the real crystal has a lower symmetry."}, "values": {"band_gap_eV": 0.0, "band_gap_with_spin_orbit_eV": null}, "structure": {"cell": {"a": 4.284, "c": 25.7}, "sites": [["Ba", "3a", 0, 0, 0], ["Sr", "3a", 0, 0, 0.1663], ["Pt", "3a", 0, 0, 0.4201], ["Si", "3a", 0, 0, 0.7536]], "relaxed_in": "r²SCAN+rVV10", "starting_structure": "a calculated one from the Alexandria database"}, "ground_state": {"method": "r²SCAN+rVV10", "program": "dft", "energy_above_hull_meV_per_atom": 88, "band_gap_eV": 0.0, "band_gap_with_spin_orbit_eV": 0.0, "magnetic_order": "none"}, "notes_on_the_results": {"notes": ["HSE06 with spin–orbit coupling wasn't run, since so plain a metal would have no gap with it either."]}, "run_times": {"this_property": ["HSE06 single point with band energies (4 atoms, 128 k-points, bands at 5 k-points): 18 s on 16 vCPUs (AMD EPYC)."]}}